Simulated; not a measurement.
{"formula": "Zn8TeSe7", "space_group": "F-43m", "property": "orbital make-up of the electronic states", "method": {"name": "r²SCAN, with Löwdin's projections of the states", "program": "our DFT code", "known_error": "In our tests on 61 crystals, our DFT code and VASP agreed within 0.05 eV on a centre and 1 point on a share nine times in ten, but another choice of orbitals often changes a share by 10 to 60% of itself, and typically moves a centre by 0.1 eV, or by 0.3 for an early metal's d and 0.7 for a metal's p."}, "notes": ["Our DFT code projects the states on free atoms' orbitals, made orthogonal by Löwdin's method, and our own script averages over energy, so counts and shares are approximate.", "A shell's centre is the mean energy of the middle 80% of its filled states, over all its element's atoms, and its marks are the means around their 10% and 90% points. Its count includes its share of the bonds, so a formally empty shell has one too.", "In our tests against measurement (in arXiv:1505.05245 and arXiv:2007.11150), r²SCAN put the d states of Zn and Cd 1.6 to 3.2 eV too high.", "Energies are from the valence-band top, and states are counted down to −17 eV. A shell may have gaps between its marks, so its centre is a mean and needn't be a level. Weight in a distant band can pull a mark far out, and the centre too.", "The shares of the highest filled and the lowest empty state are means over any states that are degenerate with them. Those within 0.3 eV can differ, since a flatter band nearby can outweigh that state.", "These states are calculated without spin–orbit coupling, which would split Se 4p and Te 5p.", "The remaining notes are on the crystal's structure and ground state.", "The gap in r²SCAN is typically 20 to 30% too narrow, by our tests.", "With spin–orbit coupling a gap in r²SCAN is usually too narrow, so it needn't be nearer the real one than the gap without."], "caution": "Some of these results are doubtful; see the notes after them.", "structure": {"cell": {"a": 11.449}, "sites": [["Zn", "16e", 0.1299, 0.1299, 0.1299], ["Zn", "16e", 0.6247, 0.6247, 0.6247], ["Te", "4a", 0, 0, 0], ["Se", "4b", 0.5, 0.5, 0.5], ["Se", "24g", 0.5005, 0.25, 0.25]], "relaxed_in": "r²SCAN", "starting_structure": "an ordered model of a disordered alloy, made by putting other elements into a structure from the Materials Project or the Crystallography Open Database and relaxing it with the learned potential PET-OMat"}, "values": {"filled_shells": {"Zn 3d": {"electrons_per_atom": 10.0, "centre_eV": -6.58, "lower_mark_eV": -6.8, "upper_mark_eV": -6.1}, "Te 5s": {"electrons_per_atom": 1.9, "centre_eV": -10.9, "lower_mark_eV": -11.0, "upper_mark_eV": -7.2}, "Te 5p": {"electrons_per_atom": 5.1, "centre_eV": -2.06, "lower_mark_eV": -5.2, "upper_mark_eV": -0.4}, "Se 4p": {"electrons_per_atom": 5.2, "centre_eV": -2.65, "lower_mark_eV": -5.5, "upper_mark_eV": -1.0}}, "shares_within_0.3_eV_of_the_valence_band_top_percent": {"Se 4p": 60, "Te 5p": 31, "Zn 3d": 6, "the rest": 3}, "shares_within_0.3_eV_of_the_conduction_band_bottom_percent": {"Se 4p": 8, "Te 5s": 2, "Te 5p": 1, "the rest": 89}, "shares_of_the_highest_filled_state_percent": {"Se 4p": 61, "Te 5p": 30, "Zn 3d": 6, "the rest": 2}, "shares_of_the_lowest_empty_state_percent": {"Te 5s": 2, "Se 4p": 1, "the rest": 97}}, "ground_state": {"method": "r²SCAN", "program": "our DFT code", "energy_above_hull_meV_per_atom": 13, "magnetic_order": "none"}, "notes_on_the_results": {"notes": ["The rest of the states lies in shells that aren't named, such as most elements' outer s, or in no orbital, as between the atoms. At the conduction-band bottom it is so large that the named shells are a poor description. Most metals' empty p shells aren't projected on, so their neighbours' counts and shares take in part of that weight."]}, "run_times": {"this_property": ["Our DFT code, r²SCAN single point with density of states (16 atoms, 4×4×4 k-mesh, 9×9×9 k-mesh for the density of states): 23 s on 16 vCPUs (AMD EPYC)."]}}